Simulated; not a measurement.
{"formula": "Ca2InMoO6", "space_group": "P2_1/c", "property": "magnetic ordering temperature, exchange couplings and magnons", "method": {"name": "r²SCAN+U (U = 2.7 eV on Mo) fit to collinear orders' energies, with a classical Monte Carlo", "program": "The DFT code and UppASD 6.0.2", "known_error": "On oxides and fluorides with a U it was mostly too low, and came within a quarter of the measured ordering temperature for 7 of 9 in our first test but only 1 of 11 in a second, where it gave 0.1 to 2 times the measured one, and it was far too high for a ferromagnetic iodide."}, "notes": ["The couplings are from the energies of collinear orders, with the relaxed crystal held. 17 runs were made, in cells of up to 40 atoms. The k-meshes have 18 to 36 points.", "The magnons are from linear spin-wave theory without anisotropy.", "The Curie–Weiss temperature is much rougher than an ordering temperature, and can have the wrong sign where couplings compete.", "A coupling's neighbours are the number of such pairs that an atom of its first site has, on average.", "With the same couplings, quantum spins S would have mean-field and Curie–Weiss temperatures (S + 1)/S times as large as these classical ones.", "With a U the couplings and magnons may still be too strong. Classical spins order too low, which can hide that in the temperature.", "The remaining notes are on the crystal's structure and ground state.", "The gap in r²SCAN+U may be too narrow, but a U on Mo or W can also open a gap in a crystal that is really a metal.", "r²SCAN+U can choose the wrong magnetic order, or give one to a crystal that really has none.", "A U can give moments to a compound with one d electron that really has none, as it does the metal SrVO₃, and VO₂, whose ions really pair."], "values": {"neel_temperature_K": 8.3, "mean_field_temperature_K": 11, "curie_weiss_temperature_K": 0.3, "model_keeps_the_order": true, "magnon_bandwidth_meV": 7.3, "fastest_magnon_speed_km_per_s": 2.2, "slowest_magnon_speed_km_per_s": 1.3, "mean_spins_with_what_they_induce_μB": {"Mo": 1.0}, "chief_couplings": [{"pair": "Mo–Mo", "distance_Å": 5.47, "neighbours": 2, "spins": "opposed", "J_meV": 0.07}, {"pair": "Mo–Mo", "distance_Å": 5.57, "neighbours": 4, "spins": "parallel", "J_meV": 0.27}, {"pair": "Mo–Mo", "distance_Å": 5.61, "neighbours": 4, "spins": "opposed", "J_meV": -0.41}, {"pair": "Mo–Mo", "distance_Å": 5.72, "neighbours": 2, "spins": "parallel", "J_meV": 0.2}, {"pair": "Mo–Mo", "distance_Å": 7.91, "neighbours": 2, "spins": "opposed", "J_meV": 0.04}, {"pair": "Mo–Mo", "distance_Å": 7.91, "neighbours": 2, "spins": "opposed", "J_meV": 0.01}]}, "structure": {"cell": {"a": 5.47, "b": 5.721, "c": 9.57, "beta": 124.32}, "sites": [["Ca", "4e", 0.2618, 0.057, 0.7499], ["In", "2a", 0, 0, 0], ["Mo", "2d", 0.5, 0, 0.5], ["O", "4e", 0.153, 0.0456, 0.2594], ["O", "4e", 0.2643, 0.6828, 0.0483], ["O", "4e", 0.3746, 0.2083, 0.0614]], "relaxed_in": "r²SCAN+U (U = 2.7 eV on Mo)", "starting_structure": "a calculated one from the Alexandria database"}, "ground_state": {"method": "r²SCAN+U", "program": "dft", "energy_above_hull_meV_per_atom": 20, "magnetic_order": "antiferromagnetic"}, "notes_on_the_results": {"notes": ["They are fitted to E = −Σ J e·e over pairs of unit vectors, so a positive J favours parallel spins. There are 6 couplings, out to 7.9 Å, which take in those of longer bonds. The fit has no separate term for one bond within that reach, at 7.91 Å, so its coupling is either missing or taken in by others. The fit misses the energies by 0.01 meV per spin, where those energies span 2.7 meV per spin.", "All of one atom's couplings add up to: Mo +2.87 meV. In such a sum each counts as positive where it favours this order. In the model, parallel spins lie 1.4 meV per spin above this order, with the structure held.", "In the model this order is stable against every small turn, so no spiral, canting or other order lies lower."]}, "run_times": {"this_property": ["r²SCAN+U single point, 16 runs (spin-polarised): from 10 s (20 atoms, 36 k-points) to 23 s (40 atoms, 24 k-points) on 16 vCPUs (AMD EPYC), summing to 4.8 min.", "r²SCAN+U single point (20 atoms, 36 k-points, spin-polarised): 23 s on 4 vCPUs (AMD EPYC).", "UppASD, classical Heisenberg Monte Carlo temperature scan with the model's ground state and spin waves (4 spins and 32 couplings per cell, supercells of some thousands of spins): 19 s on 16 vCPUs (AMD EPYC).", "Together these used 84 vCPU-minutes."]}}